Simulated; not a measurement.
{"film": "amorphous Ga–Zn oxide (Ga:Zn = 2:1)", "defect": "an oxygen vacancy", "method": "Plane-wave PAW DFT in VASP 6.6.1, with the potentials In_d, Ga_d_GW, Zn, O and H, at 450 eV, in a periodic amorphous cell of about 72 metal atoms, made self-consistent at the one k-point (¼, ¼, ¼). Each run begins with a rough one in PBEsol, which in a charged cell gives a BRMIX warning, as it starts from neutral atoms. Every run is a single point at a structure that r²SCAN relaxed in our DFT code, in a cell that a learned potential had quenched. A defect's structure is a minimum from a search about one site. It needn't be the lowest there, nor its charge the stable one. The cell has one defect for about 100 O, and a uniform background cancels any charge. Its O are matched to the perfect film's by the least movement, which also names any vacant site, and a distance from the defect is from the nearest of that site and its H. The O K edge is the absorption of X-rays by one O's 1s electron, in the dipole approximation, as the mean of three polarisations. The cell is made self-consistent, without spin, with a whole 1s electron or half of one taken from that O and from the cell, in the meta-GGA r²SCAN or LAK. With that density held, the empty levels are found at four special k-points. A line's energy is its level, plus the cost in total energy of the whole hole in the same functional, plus one constant for each method, which puts crystalline ZnO's highest peak at 537.6 eV, the median of seven published spectra, which span 1.1 eV. Lines are Gaussians, 1 eV wide at half height, and there are no vibrations or excitations of a second electron. Everything is for 528 to 548 eV. The edge is where the cross-section first reaches 0.25 Mb, the mean energy is weighted by it, and a peak is a maximum that stands out by 3% of the highest. An initial-state shift is the depth of r²SCAN's 1s level with no hole, less the mean in the perfect cell. For that, the levels of the half of the atoms that lie furthest from the defect are aligned with the perfect cell's. The O is the hydroxyl's, or at a vacancy the one within 4 Å whose level the vacancy changes most, up or down. It's compared with the O at the same site of the perfect film. A film's spectrum would be the mean over all its O. In, Ga and Zn count as bonded to O within 2.65, 2.35 and 2.5 Å, and to H within 2.45, 2.2 and 2.25, and H to O within 1.3.", "film's_making": "The film is modelled by 8 cubic, periodic and stoichiometric cells of 168 atoms, with no surface and no hydrogen of their own. A learned potential cooled each from a melt, at 10 K/ps from 1,900 to 700 K, at no pressure. r²SCAN relaxed the cells to zero pressure, though a cube keeps a shear stress of about 1 GPa, and aged them: it put a vacancy (neutral, and +2) or a proton at each O, or a hydride beside each metal atom, relaxed, undid that and relaxed again, and kept any form that was over 0.04 eV lower with no O–O or metal–metal bond. A wider search can still find lower ones. A sputtered or ALD film isn't made so, and its structure may differ.", "known_errors": "At three sites in r²SCAN with a whole hole, a 3×3×3 mesh in place of the four k-points changed the cross-section by 1% on average, and moved the edge and peaks by at most 0.1 eV, though a faint peak can come or go. No larger cell was tried, and no second code has repeated a spectrum.", "lab_check": "Six measured peaks of crystalline β-Ga₂O₃, In₂O₃ and Mg(OH)₂ were compared with our nearest ones. On the scale that we had fixed beforehand, from the highest peaks of ZnO and MgO, r²SCAN's with a whole hole were 1.0 eV off on average, or 30% of the peaks' spacing, which misses our bar of 15%. That matched different peaks of MgO, so after seeing the spectra we set the scale here on ZnO alone. On it the miss is 0.5 eV (15%) with a whole hole in either functional, which is no fresh test. Half a hole does as well on the oxides, but gives no separate first peak in the hydroxide. The heights weren't checked, and we found no measured spectrum of a film like these or of a defect.", "series": "O K edges: oxygen vacancies in amorphous Ga–Zn oxide (Ga:Zn = 2:1)", "cell": {"name": "cell 7, site 88", "atoms_with_no_defect": "Ga48 Zn24 O96", "side_Å": 12.9, "film's_density_g/cm³": 5.08}, "charge": "0", "metals_about_the_vacant_site_in_the_perfect_film": "Ga2Zn", "atoms_within_4_Å_of_the_defect_or_described_below,_by_their_numbers_in_this_cell,_xyz_in_Å": "the vacant site: 0.00 0.00 0.00; Zn 49: 1.09 0.56 -0.47; Ga 29: -1.32 0.56 -0.62; O 92: 2.40 -0.52 0.75; O 102: -0.08 -2.57 0.66; Ga 31: 1.31 -1.81 1.61; O 85: -1.51 2.52 -0.58; O 89: 2.24 -0.23 -1.98; O 79: -0.08 2.39 1.84; O 150: 1.80 2.49 -0.01; O 152: -3.10 0.47 0.18; Ga 28: 0.03 3.17 0.15; O 82: -1.96 0.26 -2.52; O 83: 0.63 1.94 -2.62; O 94: 0.53 -1.12 3.13; O 151: -2.21 -1.44 2.24; Ga 12: 3.07 -1.50 -0.79; Zn 56: 1.21 -1.73 -2.96; O 97: -0.54 -2.48 -2.63; O 123: 1.99 -2.76 -1.47; Ga 46: -1.37 -3.07 1.80; Ga 8: -1.19 -0.60 3.58; Ga 36: -0.76 1.17 -3.68", "about_this_form": ["The film doesn't go back once this defect is undone, so its changes include a lasting rearrangement."], "O": "atom 89", "is": "the most changed O within 4 Å", "neighbours_(and_how_many_O_each_metal_has)": "Ga at 1.87 Å (4 O), Ga at 1.94 Å (4 O), Zn at 2.06 Å (3 O), Zn at 2.07 Å (5 O)", "from_the_defect_Å": 3.0, "in_the_perfect_film": "Ga at 1.82 Å (4 O), Zn at 1.87 Å (4 O), Zn at 1.93 Å (4 O)", "moved_from_there_Å": 0.35, "initial-state_shift_in_r²SCAN_eV": 0.33, "of_which_the_change_from_the_perfect_film_eV": 0.92, "absorption_in_the_perfect_film": {"cross-section_in_Mb_at_every_0.5_eV_from_528_eV": {"r²SCAN, whole hole": "0.00 0.00 0.00 0.00 0.00 0.01 0.04 0.10 0.18 0.32 0.46 0.62 0.78 1.06 1.36 1.18 0.83 0.72 0.69 0.74 0.85 0.84 0.71 0.55 0.45 0.44 0.43 0.43 0.43 0.37 0.32 0.31 0.31 0.32 0.34 0.36 0.42 0.50 0.53 0.54 0.52", "r²SCAN, half a hole": "0.00 0.00 0.00 0.00 0.00 0.02 0.06 0.11 0.19 0.28 0.35 0.44 0.62 0.97 1.26 1.19 1.05 0.90 0.76 0.83 1.00 1.14 1.05 0.78 0.64 0.61 0.61 0.60 0.51 0.43 0.39 0.36 0.36 0.37 0.38 0.43 0.50 0.56 0.59 0.60 0.56", "LAK, whole hole": "0.00 0.00 0.00 0.00 0.00 0.01 0.05 0.11 0.20 0.34 0.50 0.64 0.79 1.08 1.32 1.09 0.79 0.68 0.64 0.71 0.81 0.80 0.69 0.53 0.43 0.43 0.41 0.41 0.41 0.35 0.31 0.30 0.30 0.32 0.33 0.36 0.42 0.49 0.51 0.51 0.50"}, "peaks_in_eV_(and_Mb)": {"r²SCAN, whole hole": "535.1 (1.37), 538.2 (0.87)", "r²SCAN, half a hole": "535.1 (1.27), 538.6 (1.15), 547.4 (0.61)", "LAK, whole hole": "535.0 (1.32), 538.2 (0.82)"}, "edge_eV": {"r²SCAN, whole hole": 532.26, "r²SCAN, half a hole": 532.32, "LAK, whole hole": 532.17}, "mean_energy_eV": {"r²SCAN, whole hole": 538.87, "r²SCAN, half a hole": 539.21, "LAK, whole hole": 538.79}}, "absorption_with_the_defect": {"cross-section_in_Mb_at_every_0.5_eV_from_528_eV": {"r²SCAN, whole hole": "0.00 0.00 0.00 0.00 0.00 0.00 0.00 0.01 0.05 0.14 0.33 0.61 0.86 1.03 1.19 1.22 1.08 0.89 0.80 0.79 0.83 0.79 0.74 0.67 0.55 0.52 0.56 0.56 0.49 0.47 0.43 0.36 0.33 0.33 0.33 0.33 0.32 0.36 0.42 0.45 0.43", "r²SCAN, half a hole": "0.00 0.00 0.00 0.00 0.00 0.00 0.01 0.03 0.08 0.18 0.31 0.46 0.63 0.90 1.15 1.24 1.12 0.96 0.92 1.04 1.08 1.00 0.95 0.83 0.72 0.72 0.75 0.68 0.65 0.63 0.53 0.45 0.43 0.42 0.40 0.36 0.39 0.46 0.50 0.49 0.49", "LAK, whole hole": "0.00 0.00 0.00 0.00 0.00 0.00 0.00 0.02 0.08 0.18 0.37 0.66 0.87 1.01 1.13 1.14 1.01 0.85 0.78 0.78 0.80 0.73 0.68 0.63 0.53 0.50 0.54 0.54 0.48 0.47 0.43 0.35 0.32 0.32 0.33 0.32 0.31 0.36 0.42 0.43 0.41"}, "peaks_in_eV_(and_Mb)": {"r²SCAN, whole hole": "535.3 (1.23), 538.0 (0.83), 541.2 (0.57)", "r²SCAN, half a hole": "535.4 (1.24), 537.8 (1.09), 540.9 (0.75)", "LAK, whole hole": "535.3 (1.15), 541.2 (0.55)"}, "edge_eV": {"r²SCAN, whole hole": 532.83, "r²SCAN, half a hole": 532.77, "LAK, whole hole": 532.72}, "mean_energy_eV": {"r²SCAN, whole hole": 538.92, "r²SCAN, half a hole": 539.29, "LAK, whole hole": 538.86}}, "change_from_the_perfect_film_eV": {"edge": {"r²SCAN, whole hole": 0.56, "r²SCAN, half a hole": 0.45, "LAK, whole hole": 0.54}, "mean energy": {"r²SCAN, whole hole": 0.05, "r²SCAN, half a hole": 0.07, "LAK, whole hole": 0.08}}, "run_times": ["r²SCAN ground state, with core levels and field gradients, in VASP, 2 runs (167 to 168 atoms): 568 to 1,190 s each on 16 vCPUs (AMD EPYC).", "r²SCAN single point with a core hole, and its absorption at that density, in VASP, 2 runs (167 to 168 atoms): 1,290 to 1,687 s each on 16 vCPUs (Intel Xeon).", "r²SCAN single point with half a core hole, and its absorption at that density, in VASP, 2 runs (167 to 168 atoms): 1,612 to 1,779 s each on 16 vCPUs (AMD EPYC, Intel Xeon).", "LAK single point with a core hole, and its absorption at that density, in VASP, 2 runs (167 to 168 atoms): 1,426 to 1,841 s each on 16 vCPUs (AMD EPYC, Intel Xeon).", "LAK ground state, with core levels and field gradients, in VASP, 2 runs (167 to 168 atoms): 597 to 659 s each on 16 vCPUs (AMD EPYC, Intel Xeon)."]}